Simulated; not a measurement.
{"formula": "Cs2Te3", "space_group": "Cmc2_1", "property": "electric field gradients and quadrupole couplings", "method": {"name": "r²SCAN+rVV10", "program": "dft", "known_error": "In our tests on 74 crystals, 83 quadrupole couplings of various elements lay typically 10% from the measured ones, and within 25% four times in five, though small ones can be far off."}, "notes": ["The gradients are for atoms at rest. Vzz is the tensor's principal value of largest size. A coupling is the size of eQVzz/h, for the isotope's tabulated quadrupole moment Q (Stone, IAEA, INDC(NDS)-0833, 2021). A site's number counts its element's sites in the structure's order.", "Spin–orbit coupling is left out, which can move the gradients at and beside Te. In our tests it moved some heavy elements' by next to nothing, and Bi's in Bi₂Se₃ by over half.", "The remaining notes are on the crystal's structure and ground state.", "Without spin–orbit coupling, a narrow gap in r²SCAN+rVV10 of a compound of Sb, Te, Hg or Tl can be too wide as well as too narrow."], "values": {"sites": {"Cs1": {"Vzz_1e21_V_per_m2": 1.89, "asymmetry": 0.66, "Vzz_axis": "at 23° to its shortest bond (to Te)", "isotope": "133Cs", "quadrupole_coupling_size_MHz": 0.157, "highest_NQR_line_MHz": 0.032}, "Cs2": {"Vzz_1e21_V_per_m2": -3.2, "asymmetry": 0.28, "Vzz_axis": "towards a neighbouring Te", "isotope": "133Cs", "quadrupole_coupling_size_MHz": 0.265, "highest_NQR_line_MHz": 0.056}, "Te1": {"Vzz_1e21_V_per_m2": -83.1, "asymmetry": 0.25}, "Te2": {"Vzz_1e21_V_per_m2": 78.6, "asymmetry": 0.08}}}, "structure": {"cell": {"a": 8.581, "b": 12.132, "c": 8.567}, "sites": [["Cs", "4a", 0, 0.0802, 0], ["Cs", "4a", 0, 0.4095, 0.2168], ["Te", "4a", 0, 0.2808, 0.6539], ["Te", "8b", 0.2495, 0.3326, 0.8516]], "relaxed_in": "r²SCAN+rVV10", "starting_structure": "a calculated one from the Materials Project"}, "ground_state": {"method": "r²SCAN+rVV10", "program": "dft", "energy_above_hull_meV_per_atom": 0, "magnetic_order": "none"}, "run_times": {"this_property": ["r²SCAN+rVV10 single point with electric field gradients (10 atoms, 90 k-points): 34 s on 4 vCPUs (AMD EPYC)."]}}